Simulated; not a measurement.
{"formula": "Tl2ThAs2O6", "space_group": "C2/m", "property": "relaxed structure and formation energy", "method": {"name": "r²SCAN+rVV10", "program": "our DFT code", "known_error": "On layered crystals in our tests, it missed measured formation enthalpies by 0.08 eV per atom and volumes by 1.9% on average. Its competing phases and elements may have used any of our builds. Put on one zero, their energies agreed within 0.13 meV per atom in nine of ten, but about one magnetic run in fifty ended in another state."}, "notes": ["A learned potential took the relaxation's first steps, and DFT finished it. No distortion of lower symmetry was looked for, except any that an order of spins or orbitals brings, so the crystal may be unstable against one.", "The values with spin–orbit coupling rest on a further run, with no atom moved. All the others leave it out. In our tests on ThN and ThTe, the coupling raised the formation energy by 0.01 eV per atom in our DFT code, but by 0.06 and 0.03 in VASP.", "The hull is built from a list of measured and predicted phases of these elements, in the same method. Most of those were relaxed by a learned potential and then loosely by DFT, which in a few left the potential's cell as it was.", "In our tests the cohesive energies of Th to Cm missed by up to 1 eV per atom.", "Without spin–orbit coupling, which lowers free atoms of Tl, Pb, Bi and Po, the cohesive energy is too high.", "A label such as O1 counts that element's sites, in the structure's order.", "The formation energy is relative to hcp Tl, fcc Th, grey As and O₂ molecules.", "Our list of phases has no other structure of this formula, so none was compared.", "Thorium has no stable isotope, so this crystal is radioactive.", "The gap in r²SCAN+rVV10 is typically 20 to 30% too narrow, by our tests.", "With spin–orbit coupling a gap in r²SCAN+rVV10 is usually too narrow, so it needn't be nearer the real one than the gap without."], "values": {"formation_energy_eV_per_atom": -1.943, "energy_above_hull_meV_per_atom": 68, "cohesive_energy_eV_per_atom": 5.06, "band_gap_eV": 2.77, "gap_is_direct": false, "least_direct_gap_eV": 2.92, "density_g_per_cm3": 6.86, "volume_Å3_per_atom": 19.51, "magnetic_order": "none", "formation_energy_with_spin_orbit_eV_per_atom": -1.912, "band_gap_with_spin_orbit_eV": 2.6, "least_direct_gap_with_spin_orbit_eV": 2.75, "dimensions_of_bonding": 2, "is_polar": false, "nearest_neighbours_Å": {"As–O": 1.77, "Th–O": 2.3, "Tl–O": 2.95}, "neighbours": {"Tl": "9 O at 2.95 to 3.09 Å", "Th": "6 O at 2.30 Å [ThO₆ octahedron, angles 85 to 95°]", "As": "3 O (2 at 1.77 and 1 at 1.78 Å) [AsO₃ trigonal pyramid]", "O1": "1 As at 1.78 Å, 1 Th at 2.30 Å and 3 Tl (1 at 2.95 and 2 at 3.05 Å)", "O2": "1 As at 1.77 Å, 1 Th at 2.30 Å and 3 Tl (1 at 2.99, 1 at 3.05 and 1 at 3.09 Å)"}, "shortest_distances_of_other_pairs_Å": {"Tl–As": 3.44, "Tl–Th": 3.75}, "lowest_mixture_of_other_formulas": [{"formula": "TlAsO2", "space_group": "Cc", "share_of_atoms": 0.727, "formation_energy_eV_per_atom": -1.172, "structure_is_from": "our own calculations"}, {"formula": "ThO2", "space_group": "Fm-3m", "share_of_atoms": 0.273, "formation_energy_eV_per_atom": -4.249, "structure_is_from": "the Materials Project"}], "energy_above_that_mixture_meV_per_atom": 68}, "structure": {"cell": {"a": 10.494, "b": 6.055, "c": 6.874, "beta": 100.65}, "sites": [["Tl", "4i", 0.3095, 0, 0.797], ["Th", "2a", 0, 0, 0], ["As", "4i", 0.3711, 0, 0.3067], ["O", "4i", 0.2099, 0, 0.1708], ["O", "8j", 0.0661, 0.2799, 0.8157]], "relaxed_in": "r²SCAN+rVV10", "before_relaxation": {"source": "a calculated one from the Alexandria database", "space_group": "C2/m", "cell": {"a": 10.613, "b": 6.153, "c": 7.251, "beta": 99.93}, "sites": [["Tl", "4i", 0.3114, 0, 0.7988], ["Th", "2a", 0, 0, 0], ["As", "4i", 0.3687, 0, 0.2917], ["O", "4i", 0.207, 0, 0.1624], ["O", "8j", 0.0674, 0.2778, 0.8254]]}}, "notes_on_the_results": {"notes": ["Through its 9 O, Tl shares faces with 3 Tl, 3 Th and 1 As, edges with 3 As, and corners with 6 Tl. Through its 6 O, Th shares faces with 6 Tl, and corners with 6 As. Through its 3 O, As shares a face with 1 Tl, edges with 3 Tl, and corners with 3 Th.", "The strongest bonds, judged by their lengths, form layers, and the shortest contact between those is As–As at 3.42 Å.", "No moments survive from a start with parallel spins.", "The band gap is indirect, from the zone-boundary point k = (1, 0, 0) to a point near k = (0.29, 0.57, −0.09). The least direct gap lies at a point near k = (0.99, 0.3, 0.03). Here k is in the reciprocal axes of the conventional cell."]}, "run_times": {"relaxation_and_ground_state": ["The learned potential PET-MAD, first guess at the structure, which DFT may not use (11 atoms): 13 s on 4 vCPUs (AMD EPYC).", "Our DFT code, r²SCAN+rVV10 single point, 2 runs (11 atoms): 8 s (36 k-points) and 23 s (48 k-points, spin-polarised) on 4 vCPUs (Intel Xeon).", "Our DFT code, r²SCAN+rVV10 relaxation, 2 runs (11 atoms): 11 s (48 k-points, 8 steps) and 12 s (180 k-points, 2 steps) on 16 vCPUs (Intel Xeon).", "Our DFT code, r²SCAN+rVV10 single point with band energies (11 atoms, 48 k-points, bands at 107 k-points): 10 s on 16 vCPUs (Intel Xeon).", "Our DFT code, r²SCAN+rVV10 single point with band energies, 2 runs (11 atoms, 48 k-points): 14 s (bands at 37 k-points) and 15 s (bands at 15 k-points) on 4 vCPUs (Intel Xeon).", "Our DFT code, r²SCAN+rVV10+SOC single point with band energies, 2 runs (11 atoms, 36 k-points): 5 s (bands at 13 k-points) and 18 s (with a search for the band edges over many further k-points) on 16 vCPUs.", "Together these used 20 vCPU-minutes."]}}